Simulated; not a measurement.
{"material": "amorphous Al₅₉Sc₄₁ oxynitride with 8% N", "family": "amorphous high-κ oxides", "design": {"base": "Al", "second": "Sc", "second_percent": 41, "third": null, "third_percent": 0, "fourth": null, "fourth_percent": 0, "nitrogen": 8}, "nominal_atomic_percent": {"Al": 24.16, "N": 4.72, "O": 54.33, "Sc": 16.79}, "method": "One cell of this glass, which learned potentials quenched from the melt and DFT then relaxed. One cell's values scatter about the glass's. Springs kept the hot anions from pairing. So fast a quench leaves more disorder than a real glass has, and the composition may really crystallise or unmix. VASP then calculated the cells in r²SCAN+rVV10 at one k-point, without spin. A cell counts as relaxed if no force is over 0.15 eV/Å. A learned potential proposes how the ions follow a strain or a field, and directions in which it slides are pinned. That can leave one cell's modulus a fifth too high. The moduli are Voigt's averages, an upper bound. Neighbours are counted within 1.32 times the cation's usual distance to its three nearest anions, and their means are over the cations. The mean bond length averages each kind of bond's median. The formation energy is from the elements' crystals and molecules, whose runs had their own cutoff and k-meshes, with no correction. The electrons' responses are plain r²SCAN's. The spectrum is of independent electrons on a finer mesh, with the empty bands raised by HSE06's shift. Tauc's line is fitted where α is 30,000 to 200,000 per cm, and no gap is given where it ends well below the cells' lowest transitions. The index is at 633 nm, from ε∞ in a finite field, with that spectrum's dispersion.", "check_against_measurements": {"summary": "Against measurements on dense films and bulk glasses of oxides and oxynitrides, this method's mean error, and its root-mean-square error in a change, were: density 1% low and 5% (45 cases); Young's modulus 18% low and 21% (29 cases); index 1% high and 3% (34 cases); dielectric constant κ 3% low and 37% (76 cases); Tauc gap 13% low and 23% (31 cases, and 1 with no value). Over amorphous materials of all sorts, they were 1% high and 2% for 50 bond lengths, and 1% high and 13% for 53 coordination numbers. No formation energy or thermal conductivity was compared.", "properties": {"density": {"bar": "met", "least_change_taken_as_resolved": "12%"}, "Young's modulus": {"bar": "missed, with an error in a change of 21% (23% among films), against a bar of 11% and 64% for predicting no change", "least_change_taken_as_resolved": "26%"}, "refractive index": {"bar": "missed, with an error in a change of 4.1% among films, against a bar of 3.5% and 19% for predicting no change", "least_change_taken_as_resolved": "7%"}, "dielectric constant κ": {"bar": "missed, with an error in a change of 37% (45% among films), against a bar of 15% and 90% for predicting no change", "least_change_taken_as_resolved": "57%"}, "Tauc gap": {"bar": "missed, with an error in a change of 23%, against a bar of 9% and 39% for predicting no change", "least_change_taken_as_resolved": "26%"}, "mean bond length": {"bar": "missed, with an error in a change of 2.7% among films, against a bar of 2% and 22% for predicting no change", "least_change_taken_as_resolved": "4%"}, "mean coordination number": {"bar": "missed, with an error in a change of 13% (15% among films), against a bar of 10% and 69% for predicting no change", "least_change_taken_as_resolved": "17%"}}}, "atoms_in_the_cell": {"Al": 24, "N": 5, "O": 54, "Sc": 17}, "density_g_per_cm3": 3.478, "youngs_modulus_gpa": 163.159, "mean_coordination": 5.024, "mean_bond_length_angstrom": 1.958, "formation_energy_ev_per_atom": -3.298, "static_dielectric_constant": 14.523, "refractive_index": 1.918, "tauc_gap_ev": 5.024, "bulk_modulus_gpa": 139.565, "shear_modulus_gpa": 62.506, "electronic_dielectric_constant": 3.579, "hse06_gap_between_levels_at_gamma_ev": 4.643, "failures": [], "structure_from_the_learned_potential": {"cubic_cell_side_angstrom": 10.39, "positions_angstrom": {"Al": [[1.186, 3.848, 5.284], [9.748, 1.052, 9.957], [6.339, 6.977, 4.269], [6.572, 0.423, 8.735], [2.751, 6.673, 10.15], [8.869, 9.621, 8.018], [3.792, 0.57, 5.049], [4.335, 8.484, 5.82], [2.736, 2.884, 2.612], [4.088, 8.721, 9.061], [8.933, 3.482, 8.307], [7.119, 9.77, 2.655], [9.928, 6.406, 6.081], [2.078, 8.686, 3.628], [2.535, 6.014, 7.396], [3.644, 3.258, 7.149], [6.982, 7.166, 7.3], [4.187, 2.623, 10.119], [5.014, 4.95, 1.529], [6.527, 2.721, 6.583], [6.042, 4.684, 8.923], [0.183, 1.234, 7.017], [4.342, 7.652, 1.929], [10.373, 3.07, 1.988]], "N": [[8.254, 0.362, 9.327], [2.991, 2.58, 8.762], [3.69, 1.823, 1.299], [2.727, 9.439, 5.139], [2.64, 4.482, 6.239]], "O": [[10.201, 8.009, 5.419], [10.156, 4.582, 8.819], [0.67, 2.166, 5.625], [6.524, 1.062, 7.095], [4.938, 4.252, 10.255], [9.362, 2.294, 0.731], [0.478, 10.32, 0.27], [3.226, 7.05, 6.098], [2.676, 5.273, 9.033], [8.266, 9.099, 1.51], [4.245, 4.148, 2.931], [6.502, 1.007, 2.05], [7.511, 3.74, 9.333], [3.663, 1.808, 3.85], [7.287, 8.424, 3.979], [2.681, 7.686, 8.556], [7.425, 8.88, 7.321], [4.327, 7.627, 0.038], [8.468, 6.891, 0.017], [1.336, 0.033, 7.501], [3.321, 6.056, 1.469], [9.972, 8.516, 8.753], [5.692, 8.936, 1.833], [0.614, 9.607, 3.102], [3.068, 9.005, 2.154], [7.523, 5.694, 3.958], [1.775, 4.157, 3.628], [10.101, 4.863, 5.288], [0.832, 6.543, 7.253], [10.224, 2.13, 8.522], [3.848, 1.647, 6.449], [8.539, 6.365, 7.168], [1.175, 1.759, 2.559], [9.789, 7.136, 2.356], [3.316, 10.144, 9.92], [9.343, 2.693, 3.488], [5.389, 3.806, 7.465], [5.79, 9.413, 9.503], [6.232, 6.427, 8.715], [5.316, 9.966, 4.989], [6.106, 6.368, 1.501], [4.225, 9.362, 7.415], [1.521, 3.778, 1.1], [6.515, 2.84, 4.834], [6.614, 3.781, 1.856], [1.852, 6.921, 3.635], [5.859, 7.267, 5.955], [9.244, 0.21, 6.535], [9.689, 4.689, 1.954], [8.198, 3.347, 6.718], [0.997, 6.863, 0.246], [4.677, 7.045, 3.652], [8.412, 0.101, 3.912], [5.69, 1.614, 9.798]], "Sc": [[7.333, 2.43, 0.618], [7.233, 10.097, 5.63], [8.181, 5.857, 1.91], [8.34, 3.94, 4.651], [4.946, 0.17, 0.828], [1.568, 8.528, 6.755], [5.477, 2.5, 3.162], [6.613, 7.814, 0.148], [2.073, 0.258, 1.36], [9.364, 8.505, 3.684], [3.092, 0.646, 8.064], [10.257, 1.027, 4.013], [9.892, 8.476, 0.613], [1.057, 5.806, 2.086], [1.465, 3.742, 9.496], [3.231, 5.663, 4.376], [9.885, 6.525, 8.937]]}}, "structure_relaxed_by_dft": {"cubic_cell_side_angstrom": 10.385, "positions_angstrom": {"Al": [[1.19, 3.841, 5.283], [9.749, 1.065, 9.945], [6.335, 6.97, 4.264], [6.557, 0.424, 8.72], [2.752, 6.668, 10.147], [8.863, 9.63, 8.009], [3.787, 0.573, 5.044], [4.338, 8.481, 5.81], [2.74, 2.891, 2.612], [4.096, 8.71, 9.058], [8.927, 3.48, 8.302], [7.119, 9.766, 2.653], [9.92, 6.392, 6.088], [2.073, 8.687, 3.625], [2.535, 6.015, 7.4], [3.645, 3.26, 7.148], [6.976, 7.167, 7.297], [4.186, 2.627, 10.115], [5.014, 4.948, 1.526], [6.533, 2.725, 6.57], [6.037, 4.685, 8.916], [0.196, 1.234, 7.009], [4.338, 7.643, 1.929], [10.365, 3.06, 1.994]], "N": [[8.245, 0.404, 9.303], [2.99, 2.572, 8.757], [3.687, 1.831, 1.297], [2.715, 9.441, 5.143], [2.63, 4.482, 6.251]], "O": [[10.19, 7.998, 5.426], [10.14, 4.587, 8.825], [0.684, 2.159, 5.616], [6.518, 1.063, 7.08], [4.932, 4.255, 10.247], [9.364, 2.304, 0.724], [0.472, 10.326, 0.276], [3.223, 7.049, 6.096], [2.665, 5.269, 9.034], [8.236, 9.079, 1.481], [4.243, 4.151, 2.93], [6.502, 1.002, 2.046], [7.505, 3.743, 9.326], [3.666, 1.811, 3.844], [7.284, 8.412, 3.97], [2.686, 7.677, 8.552], [7.422, 8.88, 7.316], [4.322, 7.627, 0.048], [8.463, 6.868, 0.024], [1.337, 0.026, 7.512], [3.319, 6.052, 1.472], [9.949, 8.521, 8.766], [5.683, 8.932, 1.844], [0.602, 9.589, 3.093], [3.066, 9.002, 2.152], [7.521, 5.694, 3.957], [1.782, 4.16, 3.63], [10.104, 4.857, 5.287], [0.83, 6.543, 7.259], [10.236, 2.138, 8.511], [3.844, 1.65, 6.444], [8.529, 6.356, 7.166], [1.181, 1.759, 2.558], [9.776, 7.132, 2.344], [3.315, 10.134, 9.918], [9.343, 2.662, 3.488], [5.392, 3.807, 7.453], [5.797, 9.409, 9.51], [6.225, 6.432, 8.714], [5.309, 9.961, 4.977], [6.101, 6.37, 1.512], [4.249, 9.35, 7.413], [1.508, 3.784, 1.101], [6.525, 2.839, 4.821], [6.605, 3.773, 1.842], [1.844, 6.926, 3.638], [5.851, 7.264, 5.948], [9.256, 0.205, 6.517], [9.683, 4.68, 2.012], [8.204, 3.342, 6.71], [0.993, 6.86, 0.246], [4.67, 7.048, 3.654], [8.405, 0.092, 3.899], [5.677, 1.611, 9.788]], "Sc": [[7.333, 2.406, 0.604], [7.228, 10.096, 5.621], [8.178, 5.847, 1.9], [8.35, 3.936, 4.627], [4.937, 0.163, 0.834], [1.559, 8.521, 6.755], [5.48, 2.499, 3.149], [6.628, 7.828, 0.173], [2.081, 0.268, 1.354], [9.358, 8.48, 3.69], [3.105, 0.637, 8.061], [10.253, 1.008, 4.016], [9.898, 8.478, 0.615], [1.049, 5.802, 2.091], [1.455, 3.739, 9.488], [3.226, 5.671, 4.376], [9.876, 6.526, 8.945]]}}, "run_times": ["melt and quench on the learned potential PET-MAD-S 1.6 (with VASP's single points, to correct its pressure), 6 runs (98 to 100 atoms): 3,617 to 15,554 s each on 4 vCPUs (AMD EPYC, Intel Xeon).", "r²SCAN+rVV10 relaxation in VASP, 6 runs (98 to 100 atoms): 293 to 746 s each on 16 vCPUs (AMD EPYC, Intel Xeon).", "r²SCAN response to a field in VASP, 4 runs (98 to 100 atoms): 1,163 to 2,243 s each on 16 vCPUs (AMD EPYC, Intel Xeon).", "r²SCAN+rVV10 force constants in VASP, 4 runs (98 to 100 atoms): 556 to 1,185 s each on 16 vCPUs (AMD EPYC, Intel Xeon).", "r²SCAN+rVV10 elastic constants in VASP, 6 runs (98 to 100 atoms): 806 to 2,396 s each on 16 vCPUs (AMD EPYC, Intel Xeon).", "HSE06 levels in VASP, 4 runs (98 to 100 atoms): 118 to 277 s each on 16 vCPUs (AMD EPYC, Intel Xeon).", "r²SCAN optical spectrum in VASP, 4 runs (98 to 100 atoms): 674 to 875 s each on 16 vCPUs (AMD EPYC, Intel Xeon)."]}